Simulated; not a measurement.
{"formula": "InAl11O17", "space_group": "P6_3/mmc", "property": "relaxed structure and formation energy", "method": {"name": "r²SCAN", "program": "dft", "known_error": "On oxides and halides in our tests, it missed measured formation enthalpies by 0.07 eV per atom and volumes by 1% on average. Its competing phases and elements may have used any of our builds. Put on one zero, their energies agreed within 0.13 meV per atom in nine of ten, but about one magnetic run in fifty ended in another state."}, "notes": ["A learned potential took the relaxation's first steps, and DFT finished it. No distortion of lower symmetry was looked for, except any that an order of spins or orbitals brings, so the crystal may be unstable against one.", "The hull is built from a list of measured and predicted phases of these elements, in the same method. Most of those were relaxed by a learned potential and then loosely by DFT, which in a few left the potential's cell as it was.", "A label such as Al1 counts that element's sites, in the structure's order.", "The formation energy is relative to tetragonal In, fcc Al and O₂ molecules.", "Our list of phases has no other structure of this formula, so none was compared.", "The relaxed crystal is itself among the listed phases, one from the Materials Project.", "The gap in r²SCAN is typically 20 to 30% too narrow, by our tests."], "values": {"formation_energy_eV_per_atom": -3.153, "energy_above_hull_meV_per_atom": 38, "cohesive_energy_eV_per_atom": 6.26, "band_gap_eV": 4.05, "gap_is_direct": false, "least_direct_gap_eV": 4.11, "density_g_per_cm3": 3.66, "volume_Å3_per_atom": 10.69, "magnetic_order": "none", "dimensions_of_bonding": 3, "is_polar": false, "nearest_neighbours_Å": {"Al–O": 1.71, "In–O": 2.91}, "neighbours": {"In": "9 O (6 at 2.91 and 3 at 3.23 Å)", "Al1": "6 O at 1.89 Å [AlO₆ octahedron]", "Al2": "4 O (3 at 1.80 and 1 at 1.82 Å) [AlO₄ tetrahedron]", "Al3": "4 O (1 at 1.71 and 3 at 1.78 Å) [AlO₄ tetrahedron, angles 105 to 114°]", "Al4": "6 O at 1.80 to 2.03 Å [AlO₆ octahedron, uneven bonds, angles 81 to 101°]", "O1": "2 Al at 1.71 Å (180° apart) and 3 In at 3.23 Å", "O2": "3 Al at 1.80 Å", "O3 and O4": "4 Al at 1.80 to 2.03 Å", "O5": "3 Al (1 at 1.78 and 2 at 1.83 Å) and 1 In at 2.91 Å"}, "shortest_distances_of_other_pairs_Å": {"Al–Al": 2.79, "In–Al": 3.66}, "lowest_mixture_of_other_formulas": [{"formula": "Al2O3", "space_group": "R-3c", "share_of_atoms": 0.948, "formation_energy_eV_per_atom": -3.308, "structure_is_from": "the Materials Project"}, {"formula": "InO", "space_group": "I4/mmm", "share_of_atoms": 0.035, "formation_energy_eV_per_atom": -1.547, "structure_is_from": "Alexandria"}, {"formula": "In", "share_of_atoms": 0.017}], "energy_above_that_mixture_meV_per_atom": 38}, "structure": {"cell": {"a": 5.597, "c": 22.855}, "sites": [["In", "2c", "1/3", "2/3", 0.25], ["Al", "2a", 0, 0, 0], ["Al", "4f", "1/3", "2/3", 0.5247], ["Al", "4f", "1/3", "2/3", 0.6752], ["Al", "12k", 0.1673, 0.3346, 0.1053], ["O", "2d", "1/3", "2/3", 0.75], ["O", "4e", 0, 0, 0.1396], ["O", "4f", "1/3", "2/3", 0.0548], ["O", "12k", 0.157, 0.314, 0.5491], ["O", "12k", 0.4985, 0.997, 0.1436]], "relaxed_in": "r²SCAN", "before_relaxation": {"source": "a calculated one from the Materials Project", "space_group": "P6_3/mmc", "cell": {"a": 5.656, "c": 23.062}, "sites": [["In", "2c", "1/3", "2/3", 0.25], ["Al", "2a", 0, 0, 0], ["Al", "4f", "1/3", "2/3", 0.5246], ["Al", "4f", "1/3", "2/3", 0.6754], ["Al", "12k", 0.1673, 0.3346, 0.1056], ["O", "2d", "1/3", "2/3", 0.75], ["O", "4e", 0, 0, 0.1397], ["O", "4f", "1/3", "2/3", 0.0551], ["O", "12k", 0.1572, 0.3144, 0.5492], ["O", "12k", 0.4984, 0.9968, 0.1441]]}}, "notes_on_the_results": {"notes": ["Through its 9 O, In shares edges with 12 Al, and corners with 6 In. Through its 4 to 6 O, each Al shares edges with 0 to 3 In and 0 to 6 Al, and corners with 5 to 12 Al (Al–O–Al 122 to 180°).", "No moments survive from a start with parallel spins.", "The band gap is indirect, from K to M. The least direct gap lies at M."]}, "run_times": {"relaxation_and_ground_state": ["The learned potential PET-MAD, first guess at the structure, which DFT may not use (58 atoms): 22 s on 4 vCPUs (AMD EPYC).", "r²SCAN single point (58 atoms, 16 k-points, spin-polarised): 32 s on 4 vCPUs (Intel Xeon 6975P-C).", "r²SCAN relaxation, 2 runs (58 atoms): 29 s (98 k-points, 2 steps) and 30 s (16 k-points, 8 steps) on 4 vCPUs.", "r²SCAN single point with band energies (58 atoms, 16 k-points, bands at 26 k-points): 43 s on 4 vCPUs (Intel Xeon 6975P-C).", "r²SCAN single point with band energies (58 atoms, 16 k-points, bands at 19 k-points): 11 s on 16 vCPUs (AMD EPYC).", "Together these used 13 vCPU-minutes."]}}